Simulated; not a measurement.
{"formula": "Nb3Sn", "space_group": "Pm-3n", "property": "surface energy and work function", "of": {"face": "(2 1 1)", "termination": "Nb, with NbSn at 0.54 Å beneath it as cut"}, "method": {"name": "r²SCAN on a slab", "program": "dft", "known_error": "In our r²SCAN tests, work functions were 0.2 eV too low on average and up to 0.7 (37 faces of 16 crystals), and five elements' mean surface energies within 21% of measurement; compounds' are untested."}, "notes": ["The surface stress is rough: in our test on one face of a metal, it went from 0.8 to 1.9 N/m with the mesh and the thickness.", "The cut breaks 29.0 Nb–Nb (2.65 to 3.25 Å) and 23.2 Nb–Sn (2.97 Å) bonds per nm², for the two new faces together.", "The slab is bare and stoichiometric. A learned potential (PET-OMat) chose its cut and starting positions, from which r²SCAN relaxed it. A reconstruction may have been missed, and no other thickness was tried.", "The values leave out spin–orbit coupling."], "caution": "The crystal's structure or ground state is in some doubt; see the notes after the results.", "structure": {"cell": {"a": 5.304}, "sites": [["Nb", "6c", 0.25, 0, 0.5], ["Sn", "2a", 0, 0, 0]], "relaxed_in": "r²SCAN", "starting_structure": "a measured one from the Crystallography Open Database", "slab": {"atoms": 40, "thickness_A": 10.8, "surface_cell": {"a": 7.5, "b": 9.19, "gamma": 90.0}}}, "values": {"surface_energy_J_per_m2": 1.97, "work_function_eV": 3.97, "tensile_surface_stress_averaged_over_directions_N_per_m": 1.6, "outer_atoms_move_out_from_slab_middle_A": {"Nb": -0.32}}, "ground_state": {"method": "r²SCAN", "program": "dft", "energy_above_hull_meV_per_atom": 0, "magnetic_order": "ferromagnetic", "kind_of_order_is_decided_in_this_method": false}, "notes_on_the_results": {"notes": ["The slab loses the crystal's weak moments, of up to 0.10 μB, so its energy is counted from the crystal without them. A run of one of its faces passed through a lower state, so a slab with moments may be lower.", "The remaining notes are on the crystal's structure and ground state.", "The magnetic order is undecided, since the lowest states are too close to rank with confidence. DFT often gives a metal weak moments that the real one lacks, so this one's may not be real."]}, "run_times": {"this_property": ["The learned potential PET-OMat, first guess at the structure, which DFT may not use (8 atoms): 8 s on 4 vCPUs (Intel Xeon).", "The learned potential PET-OMat, screening and relaxations of candidate slabs, 3 runs (at most 96 atoms): from 38 s (1 face) to 73 s (8 faces) on 16 vCPUs, summing to 2.5 min.", "r²SCAN relaxation in a fixed cell, 8 runs (spin-polarised, cell with vacuum): from 10 min (24 atoms, 35 k-points, 5 steps) to 24 min (16 atoms, 49 k-points, 7 steps) on 16 vCPUs, summing to 2.1 h.", "r²SCAN single point, 10 runs: from 90 s (24 atoms, 88 k-points, cell with vacuum) to 26 min (16 atoms, 121 k-points, spin-polarised, cell with vacuum) on 16 vCPUs, summing to 76 min.", "r²SCAN single point, 6 runs (8 atoms): from 1.7 min (1,584 k-points) to 12 min (1,584 k-points, spin-polarised) on 4 vCPUs (Intel Xeon), summing to 34 min.", "Together these used 56 vCPU-hours.", "These runs were for 5 cuts of its faces together."]}}